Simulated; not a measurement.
{"formula": "ZnFe2O4", "space_group": "Fd-3m", "property": "the electronic and static permittivities, Born charges and optical vibrations at Γ", "method": {"name": "the dielectric response, starting from the crystal as relaxed in PBE0", "program": "our DFT code", "run_in": "PBE0", "as_run": ["Our DFT code calculated the response to a field and the vibrations at Γ by perturbation theory in PBE0, for the relaxed crystal, in its magnetic order. The force constants come from a coarser k-mesh than usual, on which soft polar vibrations come out too soft."], "by_quantity": ["birefringence: PBE0, of the electrons alone, at long wavelengths; in size", "refractive index: PBE0, of the electrons alone, at long wavelengths"], "in_general": "Perturbation theory gives the electronic permittivity and, except in most magnets, the Born charges. Where it can't take the ground state's functional, another stands in. Harmonic vibrations give the ions' part. Against measurements, r²SCAN's electronic permittivity was typically 5% off (HSE06's 2%), at worst 31% high or 66% low, and the top frequency 3%. Across 120 crystals, r²SCAN's static permittivity was typically 4% off below 20, and 21% above. Our DFT code gives the electrons' response and force constants. A repeat uses VASP. Our own scripts take slopes where runs give only forces or Berry phases, impose symmetry and sum rules, find the modes, and apply Gonze and Lee's formulas."}, "notes": ["Our DFT code calculated the response to a field and the vibrations at Γ by perturbation theory in PBE0, for the relaxed crystal, in its magnetic order. The force constants come from a coarser k-mesh than usual, on which soft polar vibrations come out too soft."], "values": {"electronic_permittivity": 4.64, "static_permittivity": 16.4, "refractive_index": 2.153, "birefringence": 0, "lowest_optical_vibration_at_Γ_in_cm⁻¹": 125, "highest_vibration_at_Γ_without_the_longitudinal_shift_in_cm⁻¹": 681, "highest_vibration_at_Γ_with_the_longitudinal_shift_in_cm⁻¹": 681}, "structure": {"origin_choice": 2, "cell": {"a": 8.442}, "sites": [["Zn", "8a", 0.125, 0.125, 0.125], ["Fe", "16d", 0.5, 0.5, 0.5], ["O", "32e", 0.2604, 0.2604, 0.2604]], "relaxed_in": "PBE0", "starting_structure": "a measured one from the Crystallography Open Database"}, "notes_on_the_results": {"notes": ["Electronic permittivity ε∞, with the ions held: 4.64. Well below the gap and above the vibrations, the mean gives a refractive index of 2.153.", "Born charges in e, as means over directions: Zn +2.42, Fe +3.47 (principal values +2.78, +2.78 and +4.84), O −2.34.", "Static permittivity, with the ions free and the cell held: 16.4. Of the 11.8 that the ions add to the mean, 9.68 comes from the vibration at 303 cm⁻¹ (kinetic energy 48% O, 42% Fe and 10% Zn) and 1.43 from that at 360 cm⁻¹ (58% Fe and 34% O). The polar vibrations' mean frequency, weighted by what each adds and taken over inverse squares, is 315 cm⁻¹.", "Optical vibrations at Γ, without the longitudinal shift, in cm⁻¹: 125 (×3), 171* (×3), 179 (×3), 213 (×2), 303* (×3), 330 (×3), 354 (×2), 360* (×3), 364 (×3), 431, 456 (×3), 490 (×2), 528* (×3), 588 (×3), 649, 681. Those marked * are infrared-active. The lowest one's kinetic energy is 93% Fe, and the highest one's 100% O. With the field that a long polar wave brings, the polar vibrations reach 647 cm⁻¹ at most, so the highest frequency is still the 681 of one that isn't polar."]}, "run_times": {"this_calculation": ["Our DFT code, PBE0 DFPT Γ-point phonons with their ground state (14 atoms, 3×3×3 k-mesh, spin-polarised): 3.4 min on 16 vCPUs (Intel Xeon).", "Our DFT code, PBE0 single point (14 atoms, 3×3×3 k-mesh, spin-polarised): 78 s on 16 vCPUs (AMD EPYC).", "Our DFT code, PBE0 DFPT permittivity and Born charges with their ground state (14 atoms, 3×3×3 k-mesh, spin-polarised): 2.7 min on 16 vCPUs (Intel Xeon).", "Our DFT code, PBE0 DFPT permittivity and Born charges with their ground state (14 atoms, 5×5×5 k-mesh, spin-polarised): 9.1 min on 32 vCPUs (AMD EPYC).", "Together these used 6.8 vCPU-hours."]}}